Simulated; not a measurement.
{"formula": "VRh6Ga", "space_group": "P4/mmm", "property": "plasma frequency and Fermi velocity", "method": {"name": "r²SCAN", "program": "The DFT code and BoltzTraP2 26.3.1", "known_error": "In our tests on 28 metals, its plasma frequencies missed the measured ones by 13% in the median and were mostly too high, most of all in the magnets Fe and FeSn, at 1.7 and 2.6 times the measured."}, "notes": ["BoltzTraP2 interpolated the bands from 1105 irreducible k-points. The sums over the Fermi surface are at 300 K, without spin–orbit coupling. The plasma frequency is Drude's, unscreened. All electrons are taken to have one mean free path λ, which isn't calculated. Correlations that make electrons heavier are left out."], "values": {"plasma_frequency_eV": 4.76, "rms_fermi_velocity_1e5_m_per_s": 3.98, "resistivity_times_mean_free_path_1e-16_ohm_m2": 9.75, "lowest_plasma_frequency_eV": 3.9, "highest_plasma_frequency_eV": 5.13, "resistivity_times_mean_free_path_along_best_axis_1e-16_ohm_m2": 8.46, "resistivity_times_mean_free_path_along_worst_axis_1e-16_ohm_m2": 14.0}, "structure": {"cell": {"a": 3.794, "c": 7.564}, "sites": [["V", "1a", 0, 0, 0], ["Rh", "1c", 0.5, 0.5, 0], ["Rh", "1d", 0.5, 0.5, 0.5], ["Rh", "4i", 0, 0.5, 0.2435], ["Ga", "1b", 0, 0, 0.5]], "relaxed_in": "r²SCAN", "starting_structure": "a calculated one from the Alexandria database"}, "ground_state": {"method": "r²SCAN", "program": "dft", "energy_above_hull_meV_per_atom": 9, "magnetic_order": "none"}, "notes_on_the_results": {"notes": ["The plasma frequency is 5.13 eV in the ab plane and 3.90 along c, with a root mean square of 4.76. On their own k-mesh, these sums have 0.75 states per eV and atom at the Fermi level.", "The resistivity times λ is 8.46 × 10⁻¹⁶ Ω m² in the ab plane and 14.0 along c, with a harmonic mean of 9.75."]}, "run_times": {"this_property": ["r²SCAN single point with band energies, 2 runs (8 atoms, 432 k-points): 15 s (bands at 75 k-points) and 22 s (bands at 175 k-points) on 4 vCPUs (AMD EPYC).", "r²SCAN single point with band energies, 5 runs (8 atoms, 432 k-points): from 9 s (bands at 320 k-points) to 16 s (bands at 1,105 k-points) on 16 vCPUs (AMD EPYC), summing to 57 s.", "BoltzTraP2, band interpolation and Boltzmann transport, 4 runs (8 atoms, 10 bands): from 5 s (75 irreducible k-points) to 14 s (1,105 irreducible k-points) on 4 vCPUs (AMD EPYC), summing to 33 s.", "Together these used 20 vCPU-minutes."]}}